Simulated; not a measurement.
{"formula": "Y2Pd5Au", "space_group": "I4/mmm", "property": "relaxed structure and formation energy", "method": {"name": "r²SCAN", "program": "dft", "known_error": "On alloys and other crystals with few anions or none in our tests, it missed measured formation enthalpies by 0.05 eV per atom and volumes by 1.5% on average. Its competing phases and elements may have used any of our builds. Put on one zero, their energies agreed within 0.13 meV per atom in nine of ten, but about one magnetic run in fifty ended in another state."}, "notes": ["A learned potential took the relaxation's first steps, and DFT finished it. No distortion of lower symmetry was looked for, except any that an order of spins or orbitals brings, so the crystal may be unstable against one.", "The values with spin–orbit coupling rest on a further run, with no atom moved. All the others leave it out.", "The hull is built from a list of measured and predicted phases of these elements, in the same method. Most of those were relaxed by a learned potential and then loosely by DFT, which in a few left the potential's cell as it was.", "In our tests the cohesive energies of 22 transition metals missed by 0.4 eV per atom on average, and a compound carries its elements' errors in proportion.", "The states at the Fermi level are averaged over about 0.1 eV.", "A label such as Pd1 counts that element's sites, in the structure's order.", "The formation energy is relative to hcp Y (ferromagnetic in r²SCAN, unlike the real metal; the moments lower that metal by about 40 meV per Y atom), fcc Pd (ferromagnetic in r²SCAN, unlike the real metal; the moments lower that metal by about 10 meV per Pd atom) and fcc Au."], "structure": {"cell": {"a": 5.883, "c": 8.064}, "sites": [["Y", "4c", 0, 0.5, 0], ["Pd", "2a", 0, 0, 0], ["Pd", "8f", 0.25, 0.25, 0.25], ["Au", "2b", 0, 0, 0.5]], "relaxed_in": "r²SCAN", "before_relaxation": {"source": "a calculated one from the Open Quantum Materials Database", "space_group": "I4/mmm", "cell": {"a": 5.926, "c": 8.108}, "sites": [["Y", "4c", 0, 0.5, 0], ["Pd", "2a", 0, 0, 0], ["Pd", "8f", 0.25, 0.25, 0.25], ["Au", "2b", 0, 0, 0.5]]}}, "values": {"formation_energy_eV_per_atom": -0.9, "energy_above_hull_meV_per_atom": 7, "cohesive_energy_eV_per_atom": 4.92, "band_gap_eV": 0.0, "states_at_fermi_level_per_eV_per_atom": 0.18, "unenhanced_sommerfeld_coefficient_mJ_per_K2_per_mol_of_atoms": 0.42, "density_g_per_cm3": 10.79, "volume_Å3_per_atom": 17.44, "magnetic_order": "none", "formation_energy_with_spin_orbit_eV_per_atom": -0.9, "band_gap_with_spin_orbit_eV": 0.0, "states_at_fermi_level_with_spin_orbit_per_eV_per_atom": 0.18, "dimensions_of_bonding": 3, "is_polar": false, "nearest_neighbours_Å": {"Pd–Au": 2.9, "Pd–Pd": 2.9, "Y–Pd": 2.9}, "neighbours": {"Y": "10 Pd (8 at 2.90 and 2 at 2.94 Å) and 2 Au at 2.94 Å [cuboctahedron]", "Pd1": "8 Pd at 2.90 Å and 4 Y at 2.94 Å [cuboctahedron]", "Pd2": "6 Pd (2 at 2.90 and 4 at 2.94 Å), 4 Y at 2.90 Å and 2 Au at 2.90 Å [cuboctahedron]", "Au": "8 Pd at 2.90 Å and 4 Y at 2.94 Å [cuboctahedron]"}, "lowest_mixture_of_other_formulas": [{"formula": "YPd3", "space_group": "Pm-3m", "share_of_atoms": 0.5, "formation_energy_eV_per_atom": -0.883, "structure_is_from": "the Materials Project"}, {"formula": "YPd2Au", "space_group": "P4/mmm", "share_of_atoms": 0.5, "formation_energy_eV_per_atom": -0.867, "structure_is_from": "Alexandria"}], "energy_above_that_mixture_meV_per_atom": -25}, "notes_on_the_results": {"notes": ["The crystal lies 7 meV per atom above another structure of this formula, one from Alexandria in space group Pbam. That structure has a formation energy of −0.907 eV per atom and 17.4 Å³ per atom, and is listed with 16 atoms in its primitive cell. On its own mesh of k-points, that structure's gap is zero in r²SCAN.", "No lower state came from starting with parallel spins."]}, "run_times": {"relaxation_and_ground_state": ["The learned potential PET-MAD, first guess at the structure, which DFT may not use (8 atoms): 11 s on 4 vCPUs (AMD EPYC).", "r²SCAN single point, 5 runs (8 atoms): from 8 s (6×6×6 k-mesh, light settings) to 15 s (600 k-points) on 4 vCPUs (AMD EPYC), summing to 52 s.", "r²SCAN relaxation (8 atoms, 7×7×7 k-mesh, 5 steps): 18 s on 4 vCPUs (AMD EPYC).", "r²SCAN single point with band energies (8 atoms, 7×7×7 k-mesh, bands at 150 k-points): 24 s on 4 vCPUs (AMD EPYC).", "r²SCAN single point with density of states (8 atoms, 5×5×5 k-mesh, 10×10×10 k-mesh for the density of states): 13 s on 4 vCPUs (AMD EPYC).", "r²SCAN+SOC single point with density of states (8 atoms, 5×5×5 k-mesh, 10×10×10 k-mesh for the density of states): 15 s on 16 vCPUs (AMD EPYC).", "Together these used 12 vCPU-minutes."]}}